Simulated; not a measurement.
{"formula": "Ti4GeSe8", "space_group": "R-3m", "property": "magnetic moments under pressure", "method": {"name": "r²SCAN, from cells of slightly less and more volume with the shape and atoms relaxed, at 0 K", "program": "dft", "known_error": "In our tests of r²SCAN on three strongly magnetic metals, the net moment's fall with pressure was within 12% of the measured one in two of them, but three times too small in YFe₂, and in 29 crystals whose d ln m/d ln V was 1 or more, another meta-GGA found no magnetic order in half, and typically differed by a factor of two in the rest."}, "notes": ["The remaining notes are on the crystal's structure and ground state.", "Without a U, r²SCAN can turn an insulating sulfide or selenide with moments into a metal, as r²SCAN did GaV₄S₈ in our tests, though most such metals had no gap in HSE06 either.", "r²SCAN can give a metal moments that are too large, or that the real one lacks, and can choose the wrong order."], "caution": "The crystal's structure or ground state is in some doubt; see the notes after the results.", "structure": {"cell": {"a": 7.207, "c": 19.749}, "sites": [["Ti", "3a", 0, 0, 0], ["Ti", "9e", 0.5, 0, 0], ["Ge", "3b", 0, 0, 0.5], ["Se", "6c", 0, 0, 0.2576], ["Se", "18h", 0.1663, 0.8337, 0.078]], "relaxed_in": "r²SCAN", "starting_structure": "a calculated one from the Alexandria database"}, "values": {"log_moment_slope_with_log_volume": 1.62, "hydrostatic_bulk_modulus_GPa": 40.5}, "ground_state": {"method": "r²SCAN", "program": "dft", "energy_above_hull_meV_per_atom": 73, "magnetic_order": "ferromagnetic", "kind_of_order_is_decided_in_this_method": false}, "notes_on_the_results": {"notes": ["With 2% less and more volume (steps of 0.02 in ln V), and the shape and atoms relaxed, in the same magnetic order, the pressure changes by +0.85 and −0.76 GPa, which is a bulk modulus of 40.5 GPa. Each 1% of volume changes a by 0.22% and c by 0.56%.", "The integral of the spin density's size, which is 0.19 μB per atom, changes by −3.26% when squeezed and by +3.20% when stretched, so d ln m/d ln V is 1.62. The net moment changes by −0.052 and +0.050 μB per formula unit.", "The remaining notes are on the crystal's structure and ground state.", "The magnetic order is undecided, since the lowest states are too close to rank with confidence."]}, "run_times": {"this_property": ["r²SCAN relaxation in a fixed cell, 5 runs (13 atoms, 7×7×7 k-mesh, spin-polarised): from 37 s (2 steps) to 66 s (3 steps) on 16 vCPUs, summing to 4.2 min."]}}